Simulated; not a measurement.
{"formula": "Y2RuPdAl4", "space_group": "Amm2", "property": "Bader charges", "method": {"name": "r²SCAN, with Bader's analysis of the density", "program": "our DFT code", "known_error": "In our tests on over 100 crystals, our DFT code's and VASP's mean charges of an element differed by 0.01 e in the median, and by about 0.3 e at most, in perchlorates, where our DFT code's match a calculation with all the electrons."}, "notes": ["Sites are numbered by element in the order of the structure's list, and are given only where an element's atoms differ by 0.05 e or more.", "A Bader charge is not an oxidation state: in a salt it's usually smaller, and in an alloy it also counts how the atoms share the space.", "Our own script averages the atoms' charges, and gives any maximum of the density on a bond between two like atoms of a non-metal or metalloid to those atoms.", "Electrons between the atoms, as in an electride, count as an atom's unless the density has a maximum there."], "values": {"mean_charges_e": {"Y": 1.64, "Ru": -3.76, "Pd": -3.18, "Al": 0.91}, "charges_of_unlike_sites_e": {"Al1": 0.99, "Al2": 0.84}, "mean_basin_volumes_Å3": {"Y": 16.0, "Ru": 34.3, "Pd": 31.2, "Al": 13.6}}, "structure": {"cell": {"a": 7.113, "b": 4.196, "c": 10.198}, "sites": [["Y", "2a", 0, 0, 0], ["Y", "2b", 0.5, 0, 0.1294], ["Ru", "2a", 0, 0, 0.2754], ["Pd", "2b", 0.5, 0, 0.8491], ["Al", "4c", 0.1924, 0, 0.7187], ["Al", "4c", 0.304, 0, 0.4097]], "relaxed_in": "r²SCAN", "starting_structure": "a calculated one from the Open Quantum Materials Database"}, "ground_state": {"method": "r²SCAN", "program": "our DFT code", "energy_above_hull_meV_per_atom": 56, "magnetic_order": "none"}, "run_times": {"this_property": ["Our DFT code, r²SCAN single point with Bader charges (8 atoms, 576 k-points): 33 s on 4 vCPUs (AMD EPYC)."]}}